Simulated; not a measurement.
{"formula": "SmCoAsO", "space_group": "P4/nmm", "property": "plasma frequency and Fermi velocity", "method": {"name": "r²SCAN", "program": "Our DFT code and BoltzTraP2 26.3.1", "known_error": "In our tests on 28 metals, its plasma frequencies missed the measured ones by 13% in the median and were mostly too high, most of all in the magnets Fe and FeSn, at 1.7 and 2.6 times the measured."}, "notes": ["BoltzTraP2 interpolated the bands from 400 irreducible k-points. The sums over the Fermi surface are at 300 K, without spin–orbit coupling. The plasma frequency is Drude's, unscreened. All electrons are taken to have one mean free path λ, which isn't calculated. Correlations that make electrons heavier are left out.", "These are the figures of the magnetic order that is given, and can change much with that order.", "The remaining notes are on the crystal's structure and ground state.", "Sm is calculated as trivalent, with its 4f electrons held in the core, so their moment and levels are left out. Its PAW file is pslibrary's, regenerated with an added f projector that was set by agreement with VASP.", "r²SCAN can give a metal moments that are too large, or that the real one lacks, and can choose the wrong order."], "caution": "The crystal's structure or ground state is in some doubt; see the notes after the results.", "structure": {"origin_choice": 2, "cell": {"a": 3.961, "c": 8.166}, "sites": [["Sm", "2c", 0.25, 0.25, 0.358], ["Co", "2a", 0.75, 0.25, 0], ["As", "2c", 0.25, 0.25, 0.8557], ["O", "2b", 0.75, 0.25, 0.5]], "relaxed_in": "r²SCAN", "starting_structure": "a calculated one from the Materials Project"}, "values": {"plasma_frequency_eV": 3.42, "rms_fermi_velocity_1e5_m_per_s": 5.53, "resistivity_times_mean_free_path_1e-16_ohm_m2": 23.3, "lowest_plasma_frequency_eV": 0.54, "highest_plasma_frequency_eV": 4.17, "resistivity_times_mean_free_path_along_best_axis_1e-16_ohm_m2": 15.7, "resistivity_times_mean_free_path_along_worst_axis_1e-16_ohm_m2": 929, "spin_polarisation_of_current_percent": 40}, "ground_state": {"method": "r²SCAN", "program": "our DFT code", "energy_above_hull_meV_per_atom": 0, "magnetic_order_without_4f_moments": "ferromagnetic", "kind_of_order_is_decided_in_this_method": false}, "notes_on_the_results": {"notes": ["The plasma frequency is 4.17 eV in the ab plane and 0.54 along c, with a root mean square of 3.42.", "The resistivity times λ is 15.7 × 10⁻¹⁶ Ω m² in the ab plane and 929 along c, with a harmonic mean of 23.3.", "The mean plasma frequency is 2.86 eV for the majority spin and 1.87 eV for the minority spin, which add in squares. In these sums the two spins have 0.16 and 0.08 states per eV and atom, with root-mean-square velocities of 5.64 and 5.30 × 10⁵ m/s. With one relaxation time, the current's spin polarisation is 40%, in favour of the majority spin.", "The remaining notes are on the crystal's structure and ground state.", "The magnetic order is undecided, since the lowest states are too close to rank with confidence."]}, "run_times": {"this_property": ["Our DFT code, r²SCAN single point with band energies, 5 runs (8 atoms, 784 k-points, spin-polarised): from 13 s (bands at 72 k-points) to 22 s (bands at 320 k-points) on 16 vCPUs (AMD EPYC), summing to 83 s.", "BoltzTraP2, band interpolation and Boltzmann transport, 3 runs (8 atoms, 9 bands): from 4 s (72 irreducible k-points) to 5 s (400 irreducible k-points) on 4 vCPUs (AMD EPYC), summing to 14 s.", "Together these used 23 vCPU-minutes."]}}